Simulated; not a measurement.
{"formula": "In2V2O7", "space_group": "Cm", "property": "surface energy and band edges", "of": {"face": "(0 1 0)", "termination": "In, with 2 O at 0.18 Å beneath it as cut"}, "method": {"name": "r²SCAN+U (U = 1 eV on V) on a slab, with HSE06 for the band edges that are marked so", "program": "dft", "known_error": "Magnets with a gap are untested, and on ten faces of other crystals ionisation energies were on average 0.8 eV too low in r²SCAN and 0.4 eV off in HSE06, and up to 1.7 and 1.1 too low. No slab in those tests had a U."}, "notes": ["The slab was started in the crystal's magnetic order, and no other was tried at the face.", "The moments are sizes, for each element's outermost atoms, however deep those lie. Each is within a sphere whose radius is about 0.4 of its atom's shortest bond, so a change in that bond at the face changes the value by that alone.", "The cut breaks 12.4 In–O (2.11 to 2.13 Å) bonds per nm², for the two new faces together.", "The slab is bare and stoichiometric. A learned potential (PET-OMat) chose its cut and starting positions, from which r²SCAN+U relaxed it, with its middle held. A reconstruction may have been missed.", "The remaining notes are on the crystal's structure and ground state.", "The crystal's structure is within 0.1 Å of space group C2/m.", "r²SCAN+U can choose the wrong magnetic order, or give one to a crystal that really has none.", "A U can give moments to a compound with one d electron that really has none, as it does the metal SrVO₃, and VO₂, whose ions really pair.", "With a U, an order of the d orbitals can distort a crystal far more than it really does."], "caution": "Some of these results are doubtful; see the notes after them.", "structure": {"cell": {"a": 6.355, "b": 9.128, "c": 5.142, "beta": 100.13}, "sites": [["In", "4b", 0, 0.187, 0], ["V", "2a", 0.2478, 0, 0.6016], ["V", "2a", 0.7478, 0, 0.397], ["O", "2a", 0.0725, 0, 0.2741], ["O", "2a", 0.5008, 0, 0.5006], ["O", "2a", 0.9277, 0, 0.7229], ["O", "4b", 0.2301, 0.3325, 0.2127], ["O", "4b", 0.2712, 0.1662, 0.7982]], "relaxed_in": "r²SCAN+U (U = 1 eV on V)", "starting_structure": "a calculated one from the Alexandria database", "slab": {"atoms": 55, "thickness_A": 22.8, "surface_cell": {"a": 5.14, "b": 6.35, "gamma": 79.9}}}, "values": {"surface_energy_J_per_m2": 0.93, "ionisation_energy_eV": 5.29, "electron_affinity_eV": 4.73, "ionisation_energy_hse06_eV": 6.12, "electron_affinity_hse06_eV": 3.83, "gap_at_face_eV": 0.56, "tensile_surface_stress_averaged_over_directions_N_per_m": -1.1, "outer_atoms_move_out_from_slab_middle_A": {"In": 0.38}, "moment_within_spheres_of_topmost_atoms_μB": {"V": 0.01}, "their_moment_within_spheres_in_the_crystal_μB": {"V": 0.79}}, "ground_state": {"method": "r²SCAN+U", "program": "dft", "energy_above_hull_meV_per_atom": 26, "magnetic_order": "ferromagnetic", "kind_of_order_is_decided_in_this_method": false}, "notes_on_the_results": {"notes": ["In HSE06 the crystal and the slab may have their open shells in different states, so its band edges are less sure.", "In the slab's middle, the orbitals that have a U started from the crystal's own filling. Near its faces they went on from a thinner slab's, which had started from that too. The free atoms were slightly shaken. Some or all of the outer V ions ended in another filling than the crystal's. The outer ions' other fillings weren't searched, and one may lie lower.", "The remaining notes are on the crystal's structure and ground state.", "The crystal's relaxation began in space group C2/m with 11 atoms in the primitive cell, and didn't keep that symmetry.", "The magnetic order is undecided, since the lowest states are too close to rank with confidence.", "The gap depends on the order: in r²SCAN+U and on the same k-points, another state, with opposed spins and no net moment, has a gap that is 0.28 eV wider."]}, "run_times": {"this_property": ["The learned potential PET-OMat, first guess at the structure, which DFT may not use (11 atoms): 9 s on 4 vCPUs (AMD EPYC).", "The learned potential PET-OMat, screening and relaxations of candidate slabs, 4 runs (at most 96 atoms): from 91 s (1 face) to 8.0 min (14 faces) on 16 vCPUs (AMD EPYC), summing to 14 min.", "r²SCAN+U relaxation in a fixed cell, 14 runs (spin-polarised): from 26 s (11 atoms, 216 k-points, 7 steps) to 9.5 min (110 atoms, 8 k-points, cell with vacuum, 11 steps) on 16 vCPUs (AMD EPYC), summing to 42 min.", "r²SCAN+U single point, 24 runs (spin-polarised): from 15 s (22 atoms, 12 k-points, cell with vacuum) to 21 min (110 atoms, 40 k-points, cell with vacuum) on 16 vCPUs (AMD EPYC), summing to 77 min.", "r²SCAN+U single point with band energies, 4 runs (spin-polarised, cell with vacuum): from 1.9 min (33 atoms, 36 k-points, bands at 38 k-points) to 10 min (110 atoms, 18 k-points, bands at 22 k-points) on 16 vCPUs (AMD EPYC), summing to 17 min.", "r²SCAN+U single point with band energies, 2 runs (11 atoms, bands at 1 k-point, spin-polarised): 12 s (48 k-points) and 24 s (144 k-points) on 4 vCPUs (AMD EPYC).", "HSE06 single point with band energies (11 atoms, 48 k-points, bands at 4 k-points, spin-polarised): 98 s on 16 vCPUs (Intel Xeon).", "HSE06 single point, 2 runs (12 k-points, spin-polarised, cell with vacuum): 14 min (22 atoms) and 39 min (33 atoms) on 16 vCPUs (AMD EPYC).", "Together these used 55 vCPU-hours.", "These runs were for 5 cuts of its faces together."]}}